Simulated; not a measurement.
{"formula": "BaAcAlS4", "space_group": "P2_1/m", "property": "effective masses", "method": {"name": "r²SCAN+rVV10 without spin–orbit coupling or phonons, as the bare bands' conductivity masses, averaged over each edge's carriers at 300 K", "program": "The DFT code and BoltzTraP2 26.3.1", "known_error": "In our tests against HSE06 with spin–orbit coupling, r²SCAN's mean masses were 8% off for the electrons of 12 semiconductors and 13% off for the holes of nine, which were mostly too light."}, "notes": ["A carrier's mass is the harmonic mean over directions.", "The distance to the next band is the least at one k-point, among the states within 0.1 eV of the edge.", "Coordinates of k are in the reciprocal axes of the conventional cell.", "The remaining notes are on the crystal's structure and ground state.", "The gap in r²SCAN+rVV10 is typically 20 to 30% too narrow, by our tests."], "values": {"electron_mass_mₑ": 0.7, "electron_masses_by_direction_mₑ": {"at 6° from c": 0.52, "along b": 0.75, "at 6° from the normal to the bc plane": 0.96}, "electron_density_of_states_mass_mₑ": 0.73, "effective_density_of_conduction_states_at_300_K_per_cm3": 1.6e+19, "conduction_bottom_at": "zone-boundary point k = (0.5, 0, 0)", "distance_to_the_next_conduction_band_eV": 1.17, "hole_mass_mₑ": 0.71, "hole_masses_by_direction_mₑ": {"along b": 0.26, "at 4° from a": 3.4, "at 4° from the normal to the ab plane": 12}, "hole_density_of_states_mass_mₑ": 1.8, "effective_density_of_valence_states_at_300_K_per_cm3": 6e+19, "valence_top_at": "Γ", "distance_to_the_next_valence_band_eV": 0.25}, "structure": {"cell": {"a": 6.742, "b": 6.711, "c": 8.625, "beta": 108.18}, "sites": [["Ba", "2e", 0.2255, 0.25, 0.4302], ["Al", "2e", 0.7184, 0.25, 0.8029], ["Ac", "2e", 0.275, 0.25, 0.948], ["S", "2e", 0.9005, 0.25, 0.0699], ["S", "2e", 0.9161, 0.25, 0.6387], ["S", "4f", 0.5037, 0.0054, 0.246]], "relaxed_in": "r²SCAN+rVV10", "starting_structure": "a calculated one from the Alexandria database"}, "ground_state": {"method": "r²SCAN+rVV10", "program": "dft", "energy_above_hull_meV_per_atom": 0, "magnetic_order": "none"}, "run_times": {"this_property": ["r²SCAN+rVV10 single point with band energies, 6 runs (14 atoms, 24 k-points): from 13 s (bands at 48 k-points) to 55 s (bands at 320 k-points) on 16 vCPUs (Intel Xeon), summing to 3.8 min.", "BoltzTraP2, band interpolation and Boltzmann transport (14 atoms, 3 bands, 713 irreducible k-points): 28 s on 4 vCPUs (AMD EPYC).", "Together these used 62 vCPU-minutes."]}}